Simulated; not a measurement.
{"formula": "Cr3MnRh4", "space_group": "I4/mmm", "property": "electric field gradients and quadrupole couplings", "method": {"name": "r²SCAN", "program": "dft", "known_error": "In our tests on 74 crystals, none a known magnet or with a U, 83 quadrupole couplings lay typically 10% from the measured ones, but small ones can be far off, and in four salts with nearly degenerate d orbitals Fe's Mössbauer splittings were mostly 1.6 to 3 times too large."}, "notes": ["The gradients are for atoms at rest. Vzz is the tensor's principal value of largest size. A coupling is the size of eQVzz/h, for the isotope's tabulated quadrupole moment Q (Stone, IAEA, INDC(NDS)-0833, 2021). A site's number counts its element's sites in the structure's order.", "The gradients are those of the magnetic state, whose order, uneven filling of the orbitals or slight distortion can give a site a gradient or an asymmetry that the structure's symmetry forbids. Where it makes a site's atoms differ, the largest is given. An NQR line leaves out the hyperfine field of that order, which would split it.", "The remaining notes are on the crystal's structure and ground state.", "r²SCAN can give a metal moments that are too large, or that the real one lacks, and can choose the wrong order.", "r²SCAN's large moments on Cr made several metals' volumes over 5% too large in our tests."], "caution": "Some of these results are doubtful; see the notes after them.", "values": {"sites": {"Cr1": {"Vzz_1e21_V_per_m2": -0.57, "asymmetry": 0.0, "isotope": "53Cr", "quadrupole_coupling_size_MHz": 2.08, "highest_NQR_line_MHz": 1.04}, "Cr2": {"Vzz_1e21_V_per_m2": -0.98, "asymmetry": 0.0, "isotope": "53Cr", "quadrupole_coupling_size_MHz": 3.54, "highest_NQR_line_MHz": 1.77}, "Mn": {"Vzz_1e21_V_per_m2": -0.87, "asymmetry": 0.0, "Vzz_axis": "along c", "isotope": "55Mn", "quadrupole_coupling_size_MHz": 6.98, "highest_NQR_line_MHz": 2.09}, "Rh": {"Vzz_1e21_V_per_m2": 2.68, "asymmetry": 0.18}}}, "structure": {"cell": {"a": 3.867, "c": 14.579}, "sites": [["Cr", "2a", 0, 0, 0], ["Cr", "4e", 0, 0, 0.252], ["Mn", "2b", 0, 0, 0.5], ["Rh", "8g", 0, 0.5, 0.1257]], "relaxed_in": "r²SCAN", "starting_structure": "a calculated one from the Alexandria database"}, "ground_state": {"method": "r²SCAN", "program": "dft", "energy_above_hull_meV_per_atom": 0, "magnetic_order": "antiferromagnetic"}, "notes_on_the_results": {"notes": ["By Löwdin's projections, Mn's d orbitals hold 5.52 electrons, and dxy + dx²−y² − (dxz + dyz)/2 − dz² is +0.02, with z along the axis of Vzz. These counts move charge from anions to cations, so they compare only between sites with like neighbours, and to about 0.03 electron. A positive imbalance makes Vzz more positive, but uneven p orbitals, which aren't counted, often outweigh it.", "At Cr1, Cr2 and Rh, a coarser mesh of k-points may change the gradient by up to a quarter, or by 0.04 × 10²¹ V/m² where it is small."]}, "run_times": {"this_property": ["r²SCAN single point with electric field gradients, 2 runs (16 atoms, spin-polarised): 29 s (392 k-points) and 35 s (864 k-points) on 16 vCPUs (AMD EPYC).", "r²SCAN single point (16 atoms, 400 k-points, spin-polarised): 34 s on 16 vCPUs (AMD EPYC).", "Together these used 26 vCPU-minutes."]}}